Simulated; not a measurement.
{"formula": "SrZn2Sb2", "space_group": "P-3m1", "property": "Seebeck coefficient against doping and temperature", "of": {"carriers": "electrons"}, "method": {"name": "Boltzmann equation at a constant relaxation time, on HSE06's bands with spin–orbit coupling, as our own script fitted them to its levels and r²SCAN's", "program": "The DFT code and BoltzTraP2 26.3.1", "known_error": "In our tests on five undoped semimetals at 300 K, it had the wrong sign in two, and missed the measured coefficients by 8 to 79 μV/K, while it gave another, Fe₂VAl, a false gap of about 1 eV. In later tests with the DFT code on ScAs and WSi₂, whose bands overlap by over 1 eV, it had the right signs, and missed their small coefficients by up to 7 μV/K. Our only test on a doped crystal whose bands overlap by over 0.1 eV in r²SCAN was Cu₃SbSe₄, which is really a semiconductor, and there it missed measured coefficients by up to 370 μV/K."}, "notes": ["BoltzTraP2 interpolated the bands from 220 k-points that symmetry leaves distinct, and misses further points near the edges by about 4 meV.", "Each mass is that of one parabolic band with as many electrons and the same conductivity or Seebeck coefficient. Those are of the electrons alone, and count the undoped crystal's own among them.", "While one sign of carrier conducts, the coefficient depends on how the relaxation time changes with energy, and not on its length. The second set of values has scattering in proportion to the density of states, which in doped crystals missed measurements by more, nearly always falling short, and sometimes had the wrong sign.", "Doping only moves the Fermi level in the static crystal's bands, which is crude at 10²¹ per cm³. Phonon drag and polarons are left out, and whether the crystal can be so doped or so heated isn't calculated."], "caution": "Some of these results are doubtful; see the notes after them.", "structure": {"cell": {"a": 4.486, "c": 7.684}, "sites": [["Sr", "1a", 0, 0, 0], ["Zn", "2d", "1/3", "2/3", 0.3669], ["Sb", "2d", "1/3", "2/3", 0.729]], "relaxed_in": "r²SCAN+rVV10", "starting_structure": "a measured one from the Crystallography Open Database"}, "values": {"net_doping_per_cm3": [1e+18, 1e+19, 1e+20, 1e+21], "seebeck_coefficient_microvolt_per_K": {"300 K": [-317, -172, -35, null], "600 K": [-123, -203, -86, null], "900 K": [-94, -153, -136, null]}, "seebeck_coefficient_with_scattering_by_density_of_states_microvolt_per_K": {"300 K": [-213, -146, -7, null], "600 K": [-95, -164, -22, null], "900 K": [-92, -121, -49, null]}, "seebeck_coefficient_by_axis_microvolt_per_K": {"a": {"300 K": [-330, -173, -35, null], "600 K": [-169, -212, -85, null], "900 K": [-138, -180, -134, null]}, "c": {"300 K": [119, -103, -92, null], "600 K": [314, 195, -228, null], "900 K": [273, 250, -243, null]}}, "conductivity_over_relaxation_time_1e18_per_ohm_m_s": {"300 K": [0.24, 2.2, 18, null], "600 K": [1.1, 2.4, 18, null], "900 K": [3.0, 3.7, 16, null]}, "conductivity_over_relaxation_time_by_axis_1e18_per_ohm_m_s": {"a": {"300 K": [0.35, 3.2, 28, null], "600 K": [1.5, 3.5, 26, null], "900 K": [4.0, 5.2, 24, null]}, "c": {"300 K": [0.021, 0.071, 0.32, null], "600 K": [0.32, 0.15, 0.57, null], "900 K": [0.97, 0.68, 0.91, null]}}, "undoped_seebeck_coefficient_microvolt_per_K": {"300 K": -96, "600 K": -92, "900 K": -85}, "undoped_seebeck_coefficient_with_scattering_by_density_of_states_microvolt_per_K": {"300 K": 79, "600 K": -73, "900 K": -87}, "undoped_seebeck_coefficient_by_axis_microvolt_per_K": {"a": {"300 K": -170, "600 K": -143, "900 K": -132}, "c": {"300 K": 351, "600 K": 313, "900 K": 274}}, "undoped_conductivity_over_relaxation_time_1e18_per_ohm_m_s": {"300 K": 0.1, "600 K": 1.1, "900 K": 3.0}, "undoped_conductivity_over_relaxation_time_by_axis_1e18_per_ohm_m_s": {"a": {"300 K": 0.13, "600 K": 1.4, "900 K": 3.9}, "c": {"300 K": 0.044, "600 K": 0.36, "900 K": 1.0}}, "undoped_carriers_of_each_sign_per_cm3": {"300 K": 2.7e+17, "600 K": 3.3e+18, "900 K": 1e+19}, "fermi_level_above_the_conduction_band_bottom_eV": {"300 K": [-0.04, 0.03, 0.24, null], "600 K": [-0.07, 0.0, 0.21, null], "900 K": [-0.06, -0.03, 0.18, null]}, "conductivity_mass_in_electron_masses": {"300 K": [0.13, 0.13, 0.15, null], "600 K": [0.13, 0.14, 0.16, null], "900 K": [0.15, 0.15, 0.17, null]}, "seebeck_mass_in_electron_masses": {"300 K": [0.37, 0.35, 0.25, null], "600 K": [0.32, 0.31, 0.33, null], "900 K": [0.33, 0.33, 0.39, null]}, "highest_power_factor_over_relaxation_time_1e10_W_per_m_K2_s": {"300 K": 7.4, "600 K": 26, "900 K": 51}, "doping_at_that_power_factor_per_cm3": {"300 K": 4e+20, "600 K": 6e+20, "900 K": 7e+20}, "seebeck_coefficient_at_that_power_factor_microvolt_per_K": {"300 K": -37, "600 K": -62, "900 K": -84}, "with_a_coefficient_of_at_least_100_microvolt_per_K": {"highest_power_factor_over_relaxation_time_1e10_W_per_m_K2_s": {"300 K": 6.5, "600 K": 14, "900 K": 48}, "doping_at_that_power_factor_per_cm3": {"300 K": 1e+19, "600 K": 3e+19, "900 K": 4e+20}, "seebeck_coefficient_at_that_power_factor_microvolt_per_K": {"300 K": -154, "600 K": -143, "900 K": -101}}, "gap_of_these_bands_eV": 0.13}, "ground_state": {"method": "r²SCAN+rVV10", "program": "dft", "energy_above_hull_meV_per_atom": 0, "magnetic_order": "none"}, "notes_on_the_results": {"notes": ["The bands are r²SCAN's, corrected by a fit to HSE06's own levels at 54 k-points. Near the edges the fit misses a point that is left out of it by about 18 meV, on average.", "The bands have a gap of 0.13 eV, against an overlap of 0.14 eV in r²SCAN with spin–orbit coupling. A narrow gap or an overlap can change much with the method, and these results with it.", "Within 0.3 eV of their bottom, the conduction bands have minima at a point near k = (0, 0, 0.1) (2 valleys). Here k is in the reciprocal axes of the conventional cell. Valleys with a barrier of under 15 meV between them count as one.", "If the real crystal has a gap, even HSE06 may leave it too narrow or closed, since the structure was relaxed without one, which can move the bonds that set it.", "The undoped crystal's own electrons and holes change the coefficient by 10 μV/K or more up to 10¹⁸ per cm³ at 300 K, up to 10¹⁹ at 600 K and up to 10¹⁹ at 900 K, and the second set's often at heavier doping and lower temperature too. Those values hang on the gap, and on giving electrons and holes the same relaxation time.", "The undoped values hang on the gap, and the coefficient above all on the assumption that electrons and holes have the same relaxation time. At 300 K the two sets disagree even in its sign, so the bands alone don't settle it.", "A null Seebeck coefficient at one doping is where the Fermi level would lie over 0.5 eV beyond the gap, which wasn't calculated.", "The values without an axis are for grains of all orientations side by side. It can conduct under 5% as well along c as it does at best, so the coefficient there is of little use, and a few carriers of the other sign can set it.", "The highest power factor is sought among the dopings of 10¹⁷ to 10²¹ per cm³ that give the coefficient the carriers' own sign, and leave the Fermi level within 0.5 eV of the gap. At 300, 600 and 900 K its coefficient is under 100 μV/K in size, so the carriers' own conduction of heat would leave a poor thermoelectric.", "The remaining notes are on the crystal's structure and ground state.", "Learned potentials relaxed some other structures of this formula and put them higher, and DFT didn't calculate them, so one may still be lower.", "The ground state's bands, in r²SCAN+rVV10, touch or overlap only slightly, and that functional can close a real gap."]}, "run_times": {"this_property": ["r²SCAN single point, 2 runs (5 atoms): 6 s (75 k-points) and 9 s (847 k-points) on 4 vCPUs (AMD EPYC).", "r²SCAN single point with band energies, 2 runs (5 atoms, 375 k-points): 7 s (bands at 9 k-points) and 15 s (bands at 203 k-points) on 4 vCPUs (AMD EPYC).", "r²SCAN single point with band energies (5 atoms, 375 k-points, bands at 679 k-points): 8 s on 16 vCPUs (AMD EPYC).", "r²SCAN+SOC single point with band energies, 5 runs (5 atoms, 450 k-points): from 7 s (bands at 12 k-points) to 24 s (bands at 114 k-points) on 16 vCPUs (AMD EPYC), summing to 64 s.", "Gaussian-process model of a hybrid's correction to the bands, 4 runs: 2 s each on 4 vCPUs (Intel Xeon), summing to 8 s.", "HSE06+SOC single point with band energies, 3 runs (5 atoms, 75 k-points, light settings): from 62 s (bands at 12 k-points) to 2.2 min (bands at 18 k-points) on 16 vCPUs, summing to 4.4 min.", "BoltzTraP2, band interpolation and Boltzmann transport (5 atoms, 5 bands, 220 irreducible k-points): 15 s on 4 vCPUs (Intel Xeon).", "BoltzTraP2, band interpolation and search for valleys (5 atoms, 5 bands, 220 irreducible k-points): 13 s on 4 vCPUs (Intel Xeon).", "Together these used 95 vCPU-minutes."]}}